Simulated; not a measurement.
{"material": "amorphous Al₄₃Si₃₄Y₂₃ oxide", "nominal_atomic_percent": {"Al": 16.1, "O": 62.55, "Si": 12.73, "Y": 8.61}, "how_its_cells_were_made": "The learned potential PET-MAD-S 1.6 cooled 6 melts of about 101 atoms (starting temperature 3500 to 4100 K) at 78 to 90 K/ps, with its pressure corrected to DFT's, to 45% of their starting temperature, and then to 300 K in a few ps. VASP, in r²SCAN+rVV10 without spin, then relaxed each glass's atoms and volume at 0 K. Springs kept the hot anions from pairing. So fast a quench leaves more disorder than a real glass has, and the composition may really crystallise or unmix.", "cells": 6, "density": {"method": "The volume that VASP's r²SCAN+rVV10 gave after the learned potential's quench.", "known_error": "It was 4% from the measured density (root mean square) in 45 oxide glasses and dense films.", "g_per_cm3": 3.4}, "thermal_conductivity": {"method": "Calculated by the harmonic theory of Allen and Feldman, in r²SCAN+rVV10 without spin, by our plane-wave PAW DFT code. That relaxed each cell's atoms again at its volume, to 0.003 eV/Å, and found its force constants by perturbation theory, at 500 eV and Γ. They were interpolated to 4×4×4 wavevectors, with the long-ranged forces of the Born charges. A mode's diffusivity sums its couplings to the others by the heat flux, and we gave that sum's delta function a Gaussian's standard deviation of 1.3 to 1.5 meV, which is four spacings of the lower half of the modes. The modes have Bose–Einstein statistics, and the structure is frozen at every temperature. Anharmonicity, the long free paths of sound waves, any electrons' heat and a film's interfaces are left out.", "known_error": "It usually reads low, and it failed its check on films. For about 55 bulk oxide glasses at room temperature, it gave a median 0.8 of the measured value, and 0.65 to 1.1 for eight in ten. About a quarter of those were measured as diffusivities, which we multiplied by our own heat capacities. For 19 oxide and nitride films the median was 0.8 too, but that range was 0.5 to 1.6, and it predicted the changes between one laboratory's films no better than assuming none. In–Zn and In–Ga–Zn oxides read 0.45 to 0.75, and no oxide of Hf or Zr could be checked. Other temperatures are nearly unchecked, and the cold values can be much lower still, as Si₃N₄'s was at 100 K.", "numerical_tests": "In tests on three to fourteen oxide cells each, other k-points, a higher cutoff or HSE06 moved the value at 300 K by under 2%. Twice the atoms moved Al₂O₃'s by 2%, and SiO₂'s by −1 ± 8%. VASP's force constants, with our own sum, agreed within 3% in two cells.", "cautions": ["Some of these results are doubtful; see the notes after them."], "at_300_k_w_per_m_k": 0.937, "its_standard_error_over_the_cells": 0.01, "by_cell_at_300_k_w_per_m_k": {"1": 0.923, "2": 0.942, "3": 0.908, "4": 0.911, "5": 0.934, "6": 1.0}, "thermal_diffusivity_at_300_k_mm2_per_s": 0.431, "by_temperature_w_per_m_k": {"100 K": 0.436, "150 K": 0.627, "200 K": 0.765, "250 K": 0.864, "300 K": 0.937, "400 K": 1.03, "500 K": 1.09, "600 K": 1.12}, "notes_on_the_results": {"cautions": ["In cell 4, some interpolated modes away from Γ are imaginary, and are left out."]}}, "minimum_thermal_conductivity": {"method": "Cahill and Pohl's formula, for comparison, with the speeds of sound from Voigt's averages of VASP's r²SCAN+rVV10 elastic constants. For those a learned potential proposed how the ions follow a strain.", "known_error": "For about 75 oxides and nitrides, the value at 300 K was a median 1.0 times the measured one, and 0.7 to 1.6 for eight in ten. Such cells' Young's moduli average about a fifth under the measured ones, so the speeds are probably a tenth low.", "longitudinal_and_transverse_speeds_km_per_s": [6.37, 3.47], "at_300_k_w_per_m_k": 1.2, "at_high_temperature_w_per_m_k": 1.4}, "thermodynamics": {"method": "Our harmonic sums over the same r²SCAN+rVV10 modes of our DFT code, at constant volume.", "known_error": "They weren't checked against measurements. They leave out anharmonicity, expansion, the glass transition and the configurational entropy.", "heat_capacity_j_per_g_k": {"100 K": 0.226, "150 K": 0.361, "200 K": 0.474, "250 K": 0.566, "300 K": 0.639, "400 K": 0.743, "500 K": 0.809, "600 K": 0.852}, "vibrational_entropy_at_300_k_j_per_k_and_mole_of_atoms": 15.3, "zero_point_energy_mev_per_atom": 89.5}, "vibrations": {"method": "Our sums over the same harmonic r²SCAN+rVV10 modes and Allen–Feldman diffusivities of our DFT code, with the cells pooled. A participation ratio is 1 where all atoms share a mode's energy equally.", "known_error": "They weren't checked against measurements. In four cells of various glasses, VASP's wavenumbers agreed within about 5 cm⁻¹ (root mean square). So small a cell describes the lowest band poorly, and overstates a localised mode's participation ratio.", "columns": ["per cent of the modes", "their mean diffusivity in mm²/s", "per cent of the conductivity at 300 K", "their mean participation ratio at Γ", "per cent of the infrared intensity at Γ, by the Born charges of every cell"], "by_wavenumber_per_cm": {"0 to 100": [5.0, 0.823, 14.5, 0.23, 0.6], "100 to 200": [14.0, 0.573, 27.2, 0.37, 3.0], "200 to 300": [14.5, 0.453, 20.8, 0.45, 5.1], "300 to 400": [13.7, 0.393, 15.2, 0.46, 9.1], "400 to 500": [11.8, 0.34, 9.8, 0.43, 11.5], "500 to 600": [9.4, 0.291, 5.6, 0.37, 8.8], "600 to 700": [7.3, 0.239, 2.9, 0.29, 9.7], "700 to 800": [6.2, 0.197, 1.7, 0.21, 11.1], "800 to 900": [5.1, 0.147, 0.8, 0.12, 13.0], "900 to 1000": [6.1, 0.167, 0.8, 0.14, 12.6], "1000 to 1100": [5.1, 0.186, 0.6, 0.12, 11.2], "1100 to 1200": [1.5, 0.171, 0.1, 0.06, 4.1], "1200 to 1300": [0.1, 0.042, 0.0, 0.02, 0.2]}}, "dielectric_response": {"method": "Perturbation theory in r²SCAN+rVV10 by our DFT code, on a shifted 2×2×2 mesh, with the ions' part from the harmonic modes at Γ. One soft mode can dominate that part in a cell, so these are medians over every cell.", "known_error": "These weren't themselves checked against measurements. In 356 oxide cells both constants were a median 2% above those of a method in VASP, whose static constant erred by about 25% against measured oxides. That one was 1.6 to 1.8 times too high for five of nine films with much La or Zr, and only 0.4 to 0.6 of the four highest measured constants, those of Nb₂O₅, SrTa₂O₆, LaLuO₃ and a bismuth borate.", "electronic_dielectric_constant": 2.85, "static_dielectric_constant": 9.01, "mean_born_charges_e": {"Al": 2.75, "O": -1.86, "Si": 3.2, "Y": 3.61}}, "run_times": ["r²SCAN+rVV10 relaxation, perturbation theory with a field and Allen–Feldman sums in our DFT code, 6 runs (96 to 104 atoms): 376 to 509 s each on 16 vCPUs (AMD EPYC)."]}